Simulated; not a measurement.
{"formula": "Ti2VZn", "space_group": "P4/mmm", "property": "electric field gradients and quadrupole couplings", "method": {"name": "r²SCAN", "program": "dft", "known_error": "In our tests on 74 crystals, none a known magnet or with a U, 83 quadrupole couplings lay typically 10% from the measured ones, but small ones can be far off, and in four salts with nearly degenerate d orbitals Fe's Mössbauer splittings were mostly 1.6 to 3 times too large."}, "notes": ["The gradients are for atoms at rest. Vzz is the tensor's principal value of largest size. A coupling is the size of eQVzz/h, for the isotope's tabulated quadrupole moment Q (Stone, IAEA, INDC(NDS)-0833, 2021).", "The gradients are those of the magnetic state, whose order, uneven filling of the orbitals or slight distortion can give a site a gradient or an asymmetry that the structure's symmetry forbids. Where it makes a site's atoms differ, the largest is given. An NQR line leaves out the hyperfine field of that order, which would split it.", "The remaining notes are on the crystal's structure and ground state.", "r²SCAN can give a metal moments that are too large, or that the real one lacks, and can choose the wrong order."], "caution": "Some of these results are doubtful; see the notes after them.", "structure": {"cell": {"a": 3.159, "c": 6.291}, "sites": [["Ti", "2g", 0, 0, 0.2505], ["V", "1c", 0.5, 0.5, 0], ["Zn", "1d", 0.5, 0.5, 0.5]], "relaxed_in": "r²SCAN", "starting_structure": "a calculated one from the Alexandria database"}, "values": {"sites": {"Ti": {"Vzz_1e21_V_per_m2": -0.03}, "V": {"Vzz_1e21_V_per_m2": 3.13, "asymmetry": 0.0, "Vzz_axis": "along c", "isotope": "51V", "quadrupole_coupling_size_MHz": 3.93, "highest_NQR_line_MHz": 0.843}, "Zn": {"Vzz_1e21_V_per_m2": -1.52, "asymmetry": 0.0, "isotope": "67Zn", "quadrupole_coupling_size_MHz": 4.48, "highest_NQR_line_MHz": 1.35}}}, "ground_state": {"method": "r²SCAN", "program": "dft", "energy_above_hull_meV_per_atom": 0, "magnetic_order": "antiferromagnetic"}, "notes_on_the_results": {"notes": ["By Löwdin's projections, V's d orbitals hold 3.91 electrons, and dxy + dx²−y² − (dxz + dyz)/2 − dz² is −0.01, with z along the axis of Vzz. These counts move charge from anions to cations, so they compare only between sites with like neighbours, and to about 0.03 electron. A positive imbalance makes Vzz more positive, but uneven p orbitals, which aren't counted, often outweigh it.", "At Ti and Zn, a coarser mesh of k-points may change the gradient by up to a quarter, or by 0.04 × 10²¹ V/m² where it is small.", "At Ti the asymmetry comes out as 0.00, and 49Ti's coupling and highest NQR line as 0.162 and 0.035 MHz. Only Vzz is given as a value, and it shows only that the gradient is near zero, since in a metal so small a one may be mostly the k-mesh's noise.", "The remaining notes are on the crystal's structure and ground state.", "Against the structure on which the magnetic orders were first compared, the lowest one's relaxation strains the crystal by up to 1.7% and shifts atoms by up to 0.05 Å."]}, "run_times": {"this_property": ["r²SCAN single point with electric field gradients, 2 runs (8 atoms, spin-polarised): 12 s (1,372 k-points) and 33 s (2,916 k-points) on 16 vCPUs (AMD EPYC).", "r²SCAN single point (8 atoms, 1,728 k-points, spin-polarised): 25 s on 16 vCPUs (AMD EPYC).", "Together these used 19 vCPU-minutes."]}}